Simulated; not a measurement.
{"formula": "BaMg3Pt2", "space_group": "C2/m", "property": "plasma frequency and Fermi velocity", "method": {"name": "r²SCAN", "program": "The DFT code and BoltzTraP2 26.3.1", "known_error": "In our tests on 28 metals, its plasma frequencies missed the measured ones by 13% in the median and were mostly too high, most of all in the magnets Fe and FeSn, at 1.7 and 2.6 times the measured."}, "notes": ["BoltzTraP2 interpolated the bands from 4591 irreducible k-points. The sums over the Fermi surface are at 300 K, without spin–orbit coupling. The plasma frequency is Drude's, unscreened. All electrons are taken to have one mean free path λ, which isn't calculated. Correlations that make electrons heavier are left out."], "structure": {"cell": {"a": 16.318, "b": 4.389, "c": 8.665, "beta": 115.83}, "sites": [["Ba", "4i", 0.1509, 0, 0.0753], ["Mg", "4i", 0.0342, 0, 0.3559], ["Mg", "4i", 0.32, 0, 0.5554], ["Mg", "4i", 0.4026, 0, 0.3146], ["Pt", "4i", 0.1798, 0, 0.6475], ["Pt", "4i", 0.4853, 0, 0.8341]], "relaxed_in": "r²SCAN", "starting_structure": "a calculated one from the Alexandria database"}, "values": {"plasma_frequency_eV": 3.01, "rms_fermi_velocity_1e5_m_per_s": 4.96, "resistivity_times_mean_free_path_1e-16_ohm_m2": 29.1, "lowest_plasma_frequency_eV": 2.29, "highest_plasma_frequency_eV": 3.49, "resistivity_times_mean_free_path_along_best_axis_1e-16_ohm_m2": 22.1, "resistivity_times_mean_free_path_along_worst_axis_1e-16_ohm_m2": 45.6}, "ground_state": {"method": "r²SCAN", "program": "dft", "energy_above_hull_meV_per_atom": 25, "magnetic_order": "none"}, "notes_on_the_results": {"notes": ["The plasma frequency is 3.49 eV along b, 3.12 at 18° from c and 2.29 at 18° from the normal to the bc plane, with a root mean square of 3.01. On their own k-mesh, these sums have 0.33 states per eV and atom at the Fermi level.", "The resistivity times λ is 22.1 × 10⁻¹⁶ Ω m² along b, 27.8 at 20° from c and 45.6 at 20° from the normal to the bc plane, with a harmonic mean of 29.1."]}, "run_times": {"this_property": ["r²SCAN single point with band energies, 13 runs (12 atoms, 200 k-points): from 19 s (bands at 239 k-points) to 76 s (bands at 1,148 k-points) on 16 vCPUs (Intel Xeon), summing to 8.5 min.", "BoltzTraP2, band interpolation and Boltzmann transport, 4 runs (12 atoms, 6 bands): from 2 s (85 irreducible k-points) to 10 s (1,564 irreducible k-points) on 4 vCPUs (AMD EPYC), summing to 21 s.", "BoltzTraP2, band interpolation and Boltzmann transport (12 atoms, 6 bands, 4,591 irreducible k-points): 50 s on 32 vCPUs (Intel Xeon).", "Together these used 2.7 vCPU-hours."]}}